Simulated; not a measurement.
{"formula": "Cs2Pd3Te4", "space_group": "Fmmm", "property": "effective masses", "method": {"name": "r²SCAN+rVV10 without spin–orbit coupling or phonons, as the bare bands' conductivity masses, averaged over each edge's carriers at 300 K", "program": "The DFT code and BoltzTraP2 26.3.1", "known_error": "In our tests against HSE06 with spin–orbit coupling, r²SCAN's mean masses were 8% off for the electrons of 12 semiconductors and 13% off for the holes of nine, which were mostly too light."}, "notes": ["A carrier's mass is the harmonic mean over directions.", "The distance to the next band is the least at one k-point, among the states within 0.1 eV of the edge.", "Spin–orbit coupling on its heavy atoms can change the masses markedly.", "Coordinates of k are in the reciprocal axes of the conventional cell.", "The remaining notes are on the crystal's structure and ground state.", "Without spin–orbit coupling, a narrow gap in r²SCAN+rVV10 of a compound of Sb, Te, Hg or Tl can be too wide as well as too narrow."], "structure": {"cell": {"a": 6.856, "b": 11.905, "c": 14.433}, "sites": [["Cs", "8i", 0, 0, 0.3569], ["Pd", "4a", 0, 0, 0], ["Pd", "8e", 0.25, 0.25, 0], ["Te", "16m", 0, 0.1667, 0.1201]], "relaxed_in": "r²SCAN+rVV10", "starting_structure": "a calculated one, made by putting other elements into a structure from the Materials Project or the Crystallography Open Database and relaxing it with the learned potential PET-OMat"}, "values": {"electron_mass_mₑ": 0.7, "electron_masses_by_direction_mₑ": {"along a": 0.46, "along c": 0.8, "along b": 1.2}, "electron_density_of_states_mass_mₑ": 1.3, "effective_density_of_conduction_states_at_300_K_per_cm3": 3.7e+19, "conduction_bottom_at": "near k = (0.44, 0, 1)", "distance_to_the_next_conduction_band_eV": 0.48, "hole_mass_mₑ": 0.79, "hole_masses_by_direction_mₑ": {"along b": 0.52, "along a": 0.61, "along c": 4.0}, "hole_density_of_states_mass_mₑ": 1.5, "effective_density_of_valence_states_at_300_K_per_cm3": 4.7e+19, "valence_top_at": "near k = (0.64, 0, 0)", "distance_to_the_next_valence_band_eV": 0.48}, "ground_state": {"method": "r²SCAN+rVV10", "program": "dft", "energy_above_hull_meV_per_atom": 0, "magnetic_order": "none"}, "run_times": {"this_property": ["r²SCAN+rVV10 single point with band energies, 5 runs (9 atoms, 96 k-points): from 11 s (bands at 44 k-points) to 29 s (bands at 245 k-points) on 16 vCPUs, summing to 81 s.", "r²SCAN+rVV10 single point with band energies, 2 runs (9 atoms, 96 k-points): 14 s (bands at 2 k-points) and 16 s (bands at 10 k-points) on 4 vCPUs (Intel Xeon).", "BoltzTraP2, band interpolation and Boltzmann transport (9 atoms, 4 bands, 515 irreducible k-points): 15 s on 4 vCPUs (AMD EPYC).", "Together these used 25 vCPU-minutes."]}}